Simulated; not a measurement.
{"formula": "Rh4SnSb3", "space_group": "Pm", "property": "Mössbauer parameters", "of": {"nucleus": "121Sb"}, "method": {"name": "r²SCAN", "program": "dft", "known_error": "In our tests its isomer shifts missed 16 measured ones by 0.5 mm/s on average, and its quadrupole couplings missed 83 measured ones of various elements, three of them Sb's, by 10% in the median."}, "notes": ["The parameters are for atoms at rest. Velocities are for the γ ray of 37.13 keV. The coupling is eQVzz, for the ground level's tabulated quadrupole moment Q of −543 mb (Stone, IAEA, INDC(NDS)-0833, 2021). A site's number counts its element's sites in the structure's order.", "The isomer shift is against InSb, from the density at the nucleus by a straight line that is fitted to the measured shifts of 16 sites. In our tests that line put InSb itself at +0.47 mm/s, and not at zero. How well it ranks similar crystals hasn't been tested.", "Spin–orbit coupling is left out, which can move the gradients at and beside Sn and Sb. In our tests it moved some heavy elements' by next to nothing, and Bi's in Bi₂Se₃ by over half."], "structure": {"cell": {"a": 5.902, "b": 3.901, "c": 6.434, "beta": 90.02}, "sites": [["Rh", "1a", 0, 0, 0], ["Rh", "1a", 0.4969, 0, 0.8961], ["Rh", "1b", 0.0129, 0.5, 0.3904], ["Rh", "1b", 0.5071, 0.5, 0.4949], ["Sn", "1a", 0.8061, 0, 0.6028], ["Sb", "1a", 0.3074, 0, 0.2866], ["Sb", "1b", 0.1973, 0.5, 0.7821], ["Sb", "1b", 0.7034, 0.5, 0.1042]], "relaxed_in": "r²SCAN", "starting_structure": "a calculated one from the Open Quantum Materials Database"}, "values": {"sites": {"Sb1": {"isomer_shift_mm_per_s": 1.13, "quadrupole_coupling_mm_per_s": -5.98, "Vzz_1e21_V_per_m2": 13.6, "asymmetry": 0.71, "Vzz_axis": "at 89° to its shortest bond (to Rh)"}, "Sb2": {"isomer_shift_mm_per_s": 1.26, "quadrupole_coupling_mm_per_s": -4.77, "Vzz_1e21_V_per_m2": 10.9, "asymmetry": 0.8, "Vzz_axis": "at 89° to its shortest bond (to Rh)"}, "Sb3": {"isomer_shift_mm_per_s": 1.18, "quadrupole_coupling_mm_per_s": -6.37, "Vzz_1e21_V_per_m2": 14.5, "asymmetry": 0.59, "Vzz_axis": "at 89° to its shortest bond (to Rh)"}}, "mean_isomer_shift_mm_per_s": 1.19}, "ground_state": {"method": "r²SCAN", "program": "dft", "energy_above_hull_meV_per_atom": 0, "magnetic_order": "none"}, "notes_on_the_results": {"notes": ["By Löwdin's projections, Sb1's valence shell holds 1.58 s and 3.20 p electrons, of which the p orbital along the axis of Vzz holds 1.00 electrons, and the two across it 1.10 each on average; Sb2's valence shell holds 1.57 s and 3.24 p electrons, of which the p orbital along the axis of Vzz holds 1.03 electrons, and the two across it 1.11 each on average; Sb3's valence shell holds 1.58 s and 3.22 p electrons, of which the p orbital along the axis of Vzz holds 1.01 electrons, and the two across it 1.11 each on average. These counts move charge from anions to cations, so they compare only between sites with like neighbours, and to about 0.03 electron. In our tests an imbalance of under 0.2 electron followed the gradient poorly. In a few test crystals an s electron was worth about −19 mm/s of shift, and a p electron +1."]}, "run_times": {"this_property": ["r²SCAN single point with electric field gradients, 2 runs (8 atoms): 36 s (1,232 k-points) and 60 s (2,700 k-points) on 16 vCPUs (AMD EPYC).", "r²SCAN single point (8 atoms, 600 k-points): 22 s on 16 vCPUs (AMD EPYC).", "Together these used 31 vCPU-minutes."]}}